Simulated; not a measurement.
{"formula": "Sr6SbP3", "space_group": "P2_1/m", "property": "Seebeck coefficient against doping and temperature", "of": {"carriers": "electrons"}, "method": {"name": "Boltzmann equation at a constant relaxation time, on HSE06's bands with spin–orbit coupling, as our own script fitted them to its levels and r²SCAN's", "program": "The DFT code and BoltzTraP2 26.3.1", "known_error": "In our only tests with gaps over 1 eV in r²SCAN, on three oxides and TiCoSb, whose gaps reach 2.2 eV, it fell short of all 14 measured coefficients, typically by a third. Our checks add no k-points between the lines that a note describes, so a value can occasionally be off by several times what they show, above all where many bands cross near an edge, as in a supercell."}, "notes": ["Each mass is that of one parabolic band with as many electrons and the same conductivity or Seebeck coefficient.", "The values without an axis are for grains of all orientations side by side. In so low a symmetry the axes are the conductivity's principal ones, which are found anew at each doping and temperature.", "While one sign of carrier conducts, the coefficient depends on how the relaxation time changes with energy, and not on its length. The second set of values has scattering in proportion to the density of states, which in doped crystals missed measurements by more, nearly always falling short, and sometimes had the wrong sign.", "Doping only moves the Fermi level in the static crystal's bands, which is crude at 10²¹ per cm³. Phonon drag and polarons are left out, and whether the crystal can be so doped or so heated isn't calculated.", "The remaining notes are on the crystal's structure and ground state.", "Without spin–orbit coupling, a narrow gap in r²SCAN+rVV10 of a compound of Sb, Te, Hg or Tl can be too wide as well as too narrow."], "values": {"net_doping_per_cm3": [1e+18, 1e+19, 1e+20, 1e+21], "seebeck_coefficient_microvolt_per_K": {"300 K": [-311, -121, -70, -57], "600 K": [-437, -252, -143, -85], "900 K": [-570, -379, -218, -108]}, "seebeck_coefficient_with_scattering_by_density_of_states_microvolt_per_K": {"300 K": [-280, -92, 76, 32], "600 K": [-368, -175, -5, 110], "900 K": [-461, -265, -79, 82]}, "seebeck_coefficient_by_axis_microvolt_per_K": {"best conducting": {"300 K": [-321, -123, -90, -69], "600 K": [-458, -274, -172, -98], "900 K": [-596, -408, -246, -118]}, "second": {"300 K": [-316, -126, -37, -49], "600 K": [-421, -231, -100, -78], "900 K": [-537, -342, -177, -100]}, "third": {"300 K": [-289, -108, -81, -26], "600 K": [-426, -245, -145, -52], "900 K": [-565, -373, -214, -86]}}, "conductivity_over_relaxation_time_1e18_per_ohm_m_s": {"300 K": [0.13, 1.4, 5.9, 19], "600 K": [0.086, 0.78, 4.3, 17], "900 K": [0.039, 0.37, 2.9, 14]}, "conductivity_over_relaxation_time_by_axis_1e18_per_ohm_m_s": {"best conducting": {"300 K": [0.15, 1.7, 7.9, 33], "600 K": [0.1, 0.95, 5.9, 29], "900 K": [0.052, 0.51, 4.2, 25]}, "second": {"300 K": [0.15, 1.6, 5.9, 13], "600 K": [0.097, 0.88, 4.2, 11], "900 K": [0.038, 0.37, 2.6, 9.7]}, "third": {"300 K": [0.1, 0.95, 3.9, 11], "600 K": [0.058, 0.52, 2.8, 9.4], "900 K": [0.025, 0.24, 1.8, 8.3]}}, "undoped_seebeck_coefficient_microvolt_per_K": {"600 K": -328, "900 K": 44}, "undoped_seebeck_coefficient_with_scattering_by_density_of_states_microvolt_per_K": {"600 K": -1029, "900 K": -610}, "undoped_seebeck_coefficient_by_axis_microvolt_per_K": {"best conducting": {"600 K": 224, "900 K": 374}, "second": {"600 K": -1141, "900 K": -820}, "third": {"600 K": -1131, "900 K": -835}}, "undoped_conductivity_over_relaxation_time_1e18_per_ohm_m_s": {"600 K": 2.8e-05, "900 K": 0.0027}, "undoped_conductivity_over_relaxation_time_by_axis_1e18_per_ohm_m_s": {"best conducting": {"600 K": 5.1e-05, "900 K": 0.0059}, "second": {"600 K": 2.1e-05, "900 K": 0.0013}, "third": {"600 K": 1.3e-05, "900 K": 0.00089}}, "undoped_carriers_of_each_sign_per_cm3": {"600 K": 220000000000000.0, "900 K": 3.5e+16}, "fermi_level_above_the_conduction_band_bottom_eV": {"300 K": [-0.02, 0.07, 0.21, 0.33], "600 K": [-0.13, 0.0, 0.14, 0.31], "900 K": [-0.31, -0.13, 0.06, 0.28]}, "conductivity_mass_in_electron_masses": {"300 K": [0.21, 0.2, 0.48, 1.5], "600 K": [0.33, 0.36, 0.66, 1.7], "900 K": [0.73, 0.76, 0.99, 2.0]}, "seebeck_mass_in_electron_masses": {"300 K": [0.24, 0.21, 0.52, 1.9], "600 K": [0.32, 0.34, 0.61, 1.5], "900 K": [0.61, 0.63, 0.8, 1.3]}, "highest_power_factor_over_relaxation_time_1e10_W_per_m_K2_s": {"300 K": 7.0, "600 K": 14, "900 K": 18}, "doping_at_that_power_factor_per_cm3": {"300 K": 6e+20, "600 K": 6e+20, "900 K": 5e+20}, "seebeck_coefficient_at_that_power_factor_microvolt_per_K": {"300 K": -71, "600 K": -108, "900 K": -139}, "with_a_coefficient_of_at_least_100_microvolt_per_K": {"highest_power_factor_over_relaxation_time_1e10_W_per_m_K2_s": {"300 K": 2.2}, "doping_at_that_power_factor_per_cm3": {"300 K": 7e+18}, "seebeck_coefficient_at_that_power_factor_microvolt_per_K": {"300 K": -154}}, "gap_of_these_bands_eV": 1.28}, "structure": {"cell": {"a": 12.219, "b": 4.603, "c": 12.625, "beta": 106.86}, "sites": [["Sr", "2e", 0.0344, 0.25, 0.399], ["Sr", "2e", 0.099, 0.25, 0.941], ["Sr", "2e", 0.3787, 0.25, 0.5472], ["Sr", "2e", 0.5776, 0.25, 0.9104], ["Sr", "2e", 0.7015, 0.25, 0.2364], ["Sr", "2e", 0.7786, 0.25, 0.7253], ["Sb", "2e", 0.4396, 0.25, 0.3001], ["P", "2e", 0.0498, 0.25, 0.1693], ["P", "2e", 0.335, 0.25, 0.9165], ["P", "2e", 0.817, 0.25, 0.4886]], "relaxed_in": "r²SCAN+rVV10", "starting_structure": "a guess, made by putting other elements into another crystal's structure, and relaxing or resizing it with learned potentials"}, "ground_state": {"method": "r²SCAN+rVV10", "program": "dft", "energy_above_hull_meV_per_atom": 2, "magnetic_order": "none"}, "notes_on_the_results": {"notes": ["The bands are r²SCAN's, corrected by a fit to HSE06's own levels at 47 k-points. Near the edges the fit misses a point that is left out of it by about 8 meV, on average.", "The bands have a gap of 1.28 eV, against a gap of 1.12 eV in r²SCAN with spin–orbit coupling.", "The sums count the calculated bands' states within 1.2 eV of the band edges, with BoltzTraP2's limit on the Fermi function's argument (fd._FD_XMAX) set to 60. For the second set, our script finds the mean squared velocity at each energy in bins of 0.005 meV, on up to eight randomly shifted k-meshes.", "BoltzTraP2 interpolated the bands from 613 k-points that symmetry leaves distinct, and misses further points near the edges by about 1 meV. The crystal's lattice planes lie up to 12.1 Å apart, so each k-point near a band edge was put on a line of 16 across the zone, at right angles to those planes. As a check, the sums were repeated with lines of half as many, and with a Fourier series that is smoother from one line to the next, each time with other random shifts. That changes the given tables of Seebeck coefficients and conductivities by 5% or less, with a coefficient's size taken as at least 86 μV/K and at most 500.", "The undoped values hang on the gap, and the coefficient above all on the assumption that electrons and holes have the same relaxation time. At 900 K the two sets disagree even in its sign, so the bands alone don't settle it. At 600 and 900 K they hold only for a perfect crystal, since a real one's defects can outnumber so few carriers. At 300 K so few carriers cross the gap that they aren't given.", "The highest power factor is sought among the dopings of 10¹⁷ to 10²¹ per cm³ that give the coefficient the carriers' own sign, and leave the Fermi level within 0.5 eV of the gap. At 300 K its coefficient is under 100 μV/K in size, so the carriers' own conduction of heat would leave a poor thermoelectric."]}, "run_times": {"this_property": ["r²SCAN single point (20 atoms, 16 k-points): 22 s on 4 vCPUs (AMD EPYC).", "r²SCAN single point (20 atoms, 60 k-points): 16 s on 16 vCPUs (AMD EPYC).", "r²SCAN single point with band energies (20 atoms, 16 k-points, bands at 55 k-points): 30 s on 16 vCPUs (AMD EPYC).", "r²SCAN single point with band energies (20 atoms, 16 k-points, bands at 5 k-points): 26 s on 4 vCPUs (AMD EPYC).", "r²SCAN+SOC single point with band energies, 7 runs (20 atoms, 16 k-points): from 37 s (bands at 5 k-points) to 95 s (bands at 48 k-points) on 16 vCPUs, summing to 8.8 min.", "Gaussian-process model of a hybrid's correction to the bands, 4 runs: 2 to 3 s each on 4 vCPUs (AMD EPYC), summing to 9 s.", "HSE06+SOC single point with band energies, 6 runs (20 atoms, 8 k-points, light settings): from 93 s to 3.4 min (both of those: bands at 9 k-points) on 32 vCPUs, summing to 16 min.", "r²SCAN+SOC single point with band energies, 6 runs (20 atoms, 16 k-points): from 1.7 min (bands at 72 k-points) to 2.1 min (bands at 73 k-points) on 16 vCPUs (Intel Xeon), summing to 11 min.", "BoltzTraP2, band interpolation and Boltzmann transport, 3 runs (20 atoms, 22 bands): from 16 s (613 irreducible k-points) to 20 s (416 irreducible k-points) on 4 vCPUs (Intel Xeon), summing to 55 s.", "Together these used 14 vCPU-hours."]}}